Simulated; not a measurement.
{"material": "amorphous Zr₅₆Ti₁₉Ta₁₅Al₁₀ oxide", "family": "amorphous high-κ oxides", "design": {"base": "Zr", "second": "Ti", "second_percent": 19, "third": "Ta", "third_percent": 15, "fourth": "Al", "fourth_percent": 10, "nitrogen": 0}, "nominal_atomic_percent": {"Al": 3.31, "O": 66.94, "Ta": 4.96, "Ti": 6.28, "Zr": 18.51}, "method": "The learned potential PET-MAD-S 1.6 cooled 6 melts of about 98 atoms (starting temperature 3500 to 3900 K) at 77 to 86 K/ps, with its pressure corrected to DFT's, to 45% of their starting temperature, and then to 300 K in a few ps. r²SCAN+rVV10 then relaxed each glass's atoms and volume at 0 K. Springs kept the hot anions from pairing. So fast a quench leaves more disorder than a real glass has, and the composition may really crystallise or unmix. VASP then calculated the cells in r²SCAN+rVV10 at one k-point, without spin. A cell counts as relaxed if no force is over 0.15 eV/Å. A learned potential proposes how the ions follow a strain or a field, and directions in which it slides are pinned. That can leave one cell's modulus a fifth too high. The moduli are Voigt's averages, an upper bound. Neighbours are counted within 1.32 times the cation's usual distance to its three nearest anions, and their means are over the cations. The mean bond length averages each kind of bond's median. The formation energy is from the elements' crystals and molecules, whose runs had their own cutoff and k-meshes, with no correction. The electrons' responses are plain r²SCAN's. The spectrum is of independent electrons on a finer mesh, with the empty bands raised by HSE06's shift. Tauc's line is fitted where α is 30,000 to 200,000 per cm, and no gap is given where it ends well below the cells' lowest transitions. The index is at 633 nm, from ε∞ in a finite field, with that spectrum's dispersion.", "check_against_measurements": {"summary": "Against measurements on dense films and bulk glasses of oxides and oxynitrides, this method's mean error, and its root-mean-square error in a change, were: density 1% low and 5% (45 cases); Young's modulus 18% low and 21% (29 cases); index 1% high and 3% (34 cases); dielectric constant κ 3% low and 37% (76 cases); Tauc gap 13% low and 23% (31 cases, and 1 with no value). Over amorphous materials of all sorts, they were 1% high and 2% for 50 bond lengths, and 1% high and 13% for 53 coordination numbers. No formation energy or thermal conductivity was compared.", "properties": {"density": {"bar": "met", "least_change_taken_as_resolved": "12%"}, "Young's modulus": {"bar": "missed, with an error in a change of 21% (23% among films), against a bar of 11% and 64% for predicting no change", "least_change_taken_as_resolved": "26%"}, "refractive index": {"bar": "missed, with an error in a change of 4.1% among films, against a bar of 3.5% and 19% for predicting no change", "least_change_taken_as_resolved": "7%"}, "dielectric constant κ": {"bar": "missed, with an error in a change of 37% (45% among films), against a bar of 15% and 90% for predicting no change", "least_change_taken_as_resolved": "57%"}, "Tauc gap": {"bar": "missed, with an error in a change of 23%, against a bar of 9% and 39% for predicting no change", "least_change_taken_as_resolved": "26%"}, "mean bond length": {"bar": "missed, with an error in a change of 2.7% among films, against a bar of 2% and 22% for predicting no change", "least_change_taken_as_resolved": "4%"}, "mean coordination number": {"bar": "missed, with an error in a change of 13% (15% among films), against a bar of 10% and 69% for predicting no change", "least_change_taken_as_resolved": "17%"}}}, "known_limit": "In the comparison with measurements, five of nine films with much La or Zr had a calculated κ of 1.6 to 1.8 times the measured one, though two of LaLuO₃ had a third too little. So a rise in κ that comes from adding either may not be real.", "density_g_per_cm3": {"mean": 5.368, "standard_error": 0.097, "cells": 6}, "youngs_modulus_gpa": {"mean": 119.688, "standard_error": 2.994, "cells": 6}, "refractive_index": {"mean": 2.148, "standard_error": 0.019, "cells": 4}, "static_dielectric_constant": {"mean": 21.401, "standard_error": 0.91, "cells": 4}, "tauc_gap_ev": {"mean": 4.575, "standard_error": 0.071, "cells": 4}, "mean_coordination": {"mean": 5.912, "standard_error": 0.054, "cells": 6}, "mean_bond_length_angstrom": {"mean": 2.047, "standard_error": 0.005, "cells": 6}, "formation_energy_ev_per_atom": {"mean": -3.439, "standard_error": 0.004, "cells": 6}, "reuss_lower_bound_on_youngs_modulus_gpa": 104.773, "neighbours": {"Al": {"O": {"number": 4.421, "median_distance_angstrom": 1.791}}, "O": {"Al": {"number": 0.214, "median_distance_angstrom": 1.791}, "Ta": {"number": 0.433, "median_distance_angstrom": 1.984}, "Ti": {"number": 0.519, "median_distance_angstrom": 1.934}, "Zr": {"number": 1.753, "median_distance_angstrom": 2.127}}, "Ta": {"O": {"number": 5.862, "median_distance_angstrom": 1.984}}, "Ti": {"O": {"number": 5.514, "median_distance_angstrom": 1.934}}, "Zr": {"O": {"number": 6.321, "median_distance_angstrom": 2.127}}}, "spectrum": {"note": "Near and below the gap it includes the defect states that so fast a quench leaves.", "photon_energy_ev": [3.6, 4.1, 4.6, 5.1, 5.6, 6.1, 6.6, 7.1, 7.6], "epsilon_2": [0.0, 0.0, 0.022, 0.539, 1.83, 3.006, 4.269, 5.218, 5.564]}, "notes_on_the_results": {"remarks": ["HSE06's highest filled and lowest empty levels at Γ, which may be a defect's, lie 4.36, 4.65, 4.68, 4.79 eV apart in the cells. It puts the six levels on each side of the gap 1.22 eV further apart, on average, than r²SCAN does.", "Tauc's line is fitted to the cells' mean r²SCAN spectrum of independent electrons, raised by that much, where α is 30,000 to 200,000 cm⁻¹. α first reaches 10,000 cm⁻¹ at 4.80 eV and 100,000 cm⁻¹ at 5.30 eV.", "The cells' own indices are 2.144, 2.171, 2.180, 2.095, and those cells' mean density is 5.313 g/cm³."]}, "run_times": ["melt and quench on the learned potential PET-MAD-S 1.6 (with VASP's single points, to correct its pressure), 6 runs (97 to 100 atoms): 5,892 to 11,928 s each on 4 vCPUs (AMD EPYC).", "r²SCAN+rVV10 relaxation in VASP, 6 runs (97 to 100 atoms): 282 to 2,543 s each on 16 vCPUs (AMD EPYC, Intel Xeon).", "r²SCAN response to a field in VASP, 4 runs (97 to 99 atoms): 919 to 2,209 s each on 16 vCPUs (AMD EPYC, Intel Xeon).", "r²SCAN+rVV10 force constants in VASP, 4 runs (97 to 99 atoms): 723 to 1,482 s each on 16 vCPUs (AMD EPYC).", "r²SCAN+rVV10 elastic constants in VASP, 6 runs (97 to 100 atoms): 777 to 1,385 s each on 16 vCPUs (AMD EPYC, Intel Xeon).", "HSE06 levels in VASP, 4 runs (97 to 99 atoms): 251 to 299 s each on 16 vCPUs (AMD EPYC).", "r²SCAN optical spectrum in VASP, 4 runs (97 to 99 atoms): 650 to 1,247 s each on 16 vCPUs (AMD EPYC)."]}